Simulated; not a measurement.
{"property": "migration barrier of a dopant or an impurity", "host": "GaN", "host_structure": "wurtzite", "guest": "Ti", "defect": "interstitial Ti", "charge": 3, "unpaired_electrons": 1, "choice_of_charge": "A rough first look in r²SCAN tried the charges +4, +3 and +2. This one was taken as the lowest of those over part of the gap. It needn't be the stable one at a given Fermi level.", "definition": "The highest point of the lowest path that was found on which the guest can travel without end in at least one direction, counted from the defect's lowest form (a form is a relaxed local minimum), at a fixed charge and spin. As for diffusion in equilibrium, the path needn't pass through that form, though a guest that starts there has to get out of it first. The guest may take a host atom's site while that atom stays beside it (within 3.3 Å for the lowest form, unless the path has a lower one, and about 4.7 Å on the way, or 0.3 Å more in the larger cell). It leaves out the energy to form the defect, and any trapping at others.", "method": "Plane-wave PAW DFT in our DFT code, on the host's r²SCAN lattice, with the supercell fixed and all atoms free. Forms were relaxed from many starts and joined by climbing-image elastic bands, in r²SCAN at 420 eV, in 96 sites with one mean-value k-point. The search then went on from its low forms and hops in 300 sites with one mean-value k-point. In all it took 81 relaxations and 86 bands in r²SCAN. r²SCAN's barrier is from single points on the deciding structures, at 520 eV with 2×2×2 k-points. HSE06's adds to each of those the change from r²SCAN to HSE06 in the 96-site cell, where both relaxed the forms and the bands. HSE06 had no search of its own. The number of unpaired electrons was held, and a path on which it changes could be lower. A charged cell has a uniform background, and no correction, which would nearly cancel in a barrier. There is no zero-point, thermal, spin–orbit or added dispersion term.", "known_errors": "Against measured barriers of interstitials, r²SCAN missed 13 in covalent semiconductors, mostly silicon, by 0.11 eV on average (at worst 0.75 too low); 5 of H, Li and He in TiO₂, SnO₂ and In₂O₃ by 0.42 eV on average (at worst 1.15 too low); and 10 loosely measured ones, most in nitrides, by 0.43 eV on average (at worst 1.15 too low). HSE06 did about as well. None was of a halogen or in HfO₂, ZrO₂ or Al₂O₃, and a measured barrier can include trapping or be along a harder direction. The search can miss a lower form or path. A second one, with other random starts and twice the effort, moved 3 of 97 barriers by over 0.1 eV. VASP, on the same structures, came within 0.02 eV of 18 r²SCAN barriers of closed-shell defects in hosts with a gap, on average, and 0.11 at worst.", "migration_barrier_eV": {"r2SCAN": 1.9, "HSE06": 2.0}, "r2SCAN_barrier_is_for_travel": "within the (0 0 1) plane", "directions": {"about": "These are r²SCAN's as relaxed, and those by extent count from form A. Directions and planes are in the conventional cell, and stand for their equivalents, which together may span more dimensions than one path does. All but the lowest had a lighter search, and so are upper bounds.", "r2SCAN_barriers_by_extent_of_travel_eV": {"within the (0 0 1) plane": 1.9, "in all three dimensions": 2.14}}, "path": {"about": "Structures and energies here are r²SCAN's as relaxed, before the final single points, and energies count from form A. A letter stands for all of a form's copies by symmetry, and a hop may be taken either way. Up to five of the lowest forms are listed, with those on the path. Other atoms than those named may lie well off their sites.", "forms": {"A": {"r2SCAN_energy_eV": 0.0, "is": "Ti between the sites. Nearest to the guest are 1 N at 1.83 Å and 4 N at 2.18 to 2.28 Å."}, "B": {"r2SCAN_energy_eV": 0.98, "is": "Ti 0.8 Å from a site of Ga, with a displaced Ga atom 2.5 Å from it. Nearest to the guest are 3 N at 1.90 to 1.96 Å and 1 N at 2.17 Å."}, "C": {"r2SCAN_energy_eV": 1.07, "is": "Ti 0.4 Å from a site of Ga, with a displaced Ga atom 2.4 Å from it. Nearest to the guest are 3 N at 1.93 to 1.94 Å and 1 N at 2.31 Å."}, "D": {"r2SCAN_energy_eV": 1.27, "is": "Ti on a site of Ga, with a displaced Ga atom 2.5 Å from it. Nearest to the guest are 4 N at 1.95 to 1.99 Å."}, "E": {"r2SCAN_energy_eV": 1.47, "is": "Ti 0.3 Å from a site of Ga, with a displaced Ga atom 2.6 Å from it. Nearest to the guest are 2 N at 1.91 Å and 2 N at 2.14 Å."}}, "hops": [{"hop": 1, "between": ["A", "B"], "largest_moves": "Ti by 2.4 Å and Ga by 1.8 Å", "r2SCAN_energies_along_it_eV": [0.0, 0.13, 0.11, 0.92, 1.9, 1.43, 0.98], "is_the_highest": true, "its_moments_or_occupations_change_on_the_way": true}, {"hop": 2, "between": ["A", "A"], "largest_moves": "Ga by 0.7 Å, Ga by 0.7 Å and Ti by 0.6 Å", "r2SCAN_energies_along_it_eV": [0.0, 0.08, 0.22, 0.07, 0.0]}], "a_sequence_of_hops_that_repeats": [1, 1, 2], "at_the_highest_saddle": "Nearest to the guest are 3 N at 1.83 to 2.04 Å."}, "r2SCAN_as_relaxed_by_sites_in_the_supercell_eV": {"96": 1.88, "300": 1.9, "96, for the larger cell's form and saddle": 1.88}, "structures": {"about": "The cells are the host's r²SCAN ones. The atoms are those within 4.5 Å of the guest, in Å from it, as r²SCAN relaxed them. The saddle needn't lie beside the lowest form.", "space_group": "P6_3mc (186)", "conventional_cell_ang": [[3.183, 0.0, 0.0], [-1.591, 2.757, 0.0], [0.0, 0.0, 5.183]], "supercell_ang": [[0.0, 0.0, 15.55], [15.915, 0.0, 0.0], [-7.957, 13.783, 0.0]], "lowest_form": ["Ti 0.00 0.00 0.00", "N 0.00 1.43 1.14", "N 1.54 -1.23 0.93", "N -1.54 -1.23 0.93", "N 1.57 0.49 -1.58", "N -1.57 0.49 -1.58", "Ga 0.00 1.63 -1.82", "Ga -1.74 -1.45 -1.09", "Ga 1.74 -1.45 -1.09", "Ga -1.75 0.59 1.80", "Ga 1.75 0.59 1.80", "N 0.00 -2.19 -1.59", "Ga 0.00 -2.27 1.69", "Ga -3.20 1.47 -0.94", "Ga 3.20 1.47 -0.94", "N -3.21 1.48 1.01", "N 3.21 1.48 1.01", "Ga 0.00 3.35 1.66", "N 0.00 3.46 -1.71", "Ga -1.68 0.49 -3.63", "Ga 1.68 0.49 -3.63", "N -1.61 0.55 3.68", "N 1.61 0.55 3.68", "N 0.00 -4.05 0.99", "Ga 0.00 -4.08 -0.96", "Ga -3.20 -2.21 1.63", "Ga 3.20 -2.21 1.63", "Ga 0.00 -2.24 -3.58", "N 0.00 -2.20 3.60", "N 0.00 1.49 -4.03", "N -3.28 -2.28 -1.65", "N 3.28 -2.28 -1.65"], "highest_saddle": ["Ti 0.00 0.00 0.00", "N -1.14 -1.37 0.42", "N 0.80 1.66 0.62", "N 0.63 -0.25 -1.93", "Ga 1.54 0.09 1.81", "Ga -1.16 -1.39 -1.67", "Ga 0.77 1.78 -1.64", "N 2.28 -1.12 0.55", "N -2.35 1.50 0.53", "Ga -2.60 -0.31 1.23", "Ga 2.33 -1.19 -1.44", "Ga -0.88 2.57 1.27", "Ga -2.49 1.57 -1.44", "N -2.58 -0.25 -2.11", "N -0.90 2.53 -2.06", "Ga -0.93 -3.12 1.20", "N 0.76 -0.22 3.42", "Ga 2.41 2.64 1.21", "N -0.92 -3.16 -2.12", "Ga 2.27 -3.01 1.22", "N -2.47 -0.27 3.15", "N 0.70 -3.93 0.55", "N 2.38 2.56 -2.08", "Ga 0.68 -0.26 -4.02", "Ga -0.90 -1.20 3.81", "N -0.88 2.51 3.19", "Ga 4.04 -0.24 1.16", "Ga 0.71 -3.97 -1.40", "N 3.92 1.60 0.55", "N 2.28 -3.01 -2.03", "Ga 0.69 1.68 3.94", "N -4.13 -1.20 0.54", "N 3.89 -0.24 -2.03", "N -0.88 -3.01 3.14", "N -0.88 4.35 0.56", "Ga 3.93 1.60 -1.41"]}, "warnings_in_any_run_including_those_set_aside": {"cutoff_below_recommended": "The cutoff of 420 eV is below the recommended 500 eV.", "changed_orbitals": "An atom's p, d or f electrons moved to other orbitals or atoms between two SCF runs.", "lost_moment": "An atom or the cell lost its initial magnetic moment.", "changed_spin": "The magnetic moment of an atom or the cell changed by 0.1 Bohr magnetons between two SCF runs.", "neb_electronic_states": "The barrier may be based on energies from two different electronic states.", "neb_end_point": "The first end point is at least 1.982 eV higher than another geometry on the same side of the energy maximum, so the barrier from this end point is underestimated."}, "run_times": ["a first look at one charge, with several r²SCAN relaxations side by side, in our DFT code (97 atoms): 598 s on 16 vCPUs (AMD EPYC).", "a stretch of the search, which is many r²SCAN relaxations and elastic bands, in our DFT code, 4 runs (97 atoms): 2,541 to 6,595 s each on 16 vCPUs (AMD EPYC).", "r²SCAN single point, in our DFT code, 2 runs (97 atoms): 23 to 29 s each on 16 vCPUs (AMD EPYC).", "a stretch of the search, which is many r²SCAN relaxations and elastic bands, in our DFT code, 3 runs (301 atoms): 3,136 to 6,752 s each on 32 vCPUs (AMD EPYC).", "r²SCAN single point, at the higher cutoff and on the finer mesh, in our DFT code, 3 runs (301 atoms): 973 to 1,218 s each on 16 vCPUs (AMD EPYC).", "relaxations in r²SCAN and then in HSE06, in our DFT code (97 atoms): 253 s on 16 vCPUs (AMD EPYC).", "elastic bands in r²SCAN and then in HSE06, with their ends' relaxations, in our DFT code, 2 runs (97 atoms): 1,980 to 2,717 s each on 16 vCPUs (AMD EPYC).", "elastic bands in r²SCAN and then in HSE06, with their ends' relaxations, in our DFT code (97 atoms): 1,866 s on 32 vCPUs (AMD EPYC).", "HSE06 single point, in our DFT code (97 atoms): 228 s on 16 vCPUs (Intel Xeon)."]}